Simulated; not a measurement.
{"material": "amorphous Sc₀.₈Ba₀.₂O₁.₄ on InSb", "family": "amorphous insulators on silicon, germanium and other cubic channels", "design": {"channel": "InSb", "host": "Sc", "guest": "Ba", "share": 0.2, "nitrogen": 0}, "what": "one cell of amorphous Sc₀.₈Ba₀.₂O₁.₄", "formula": "Ba9Sc36O63", "method": "Quenched from the melt with the learned potential PET-MAD, which also gave the vibrations, and relaxed with its cell in r²SCAN (our DFT code). The gap with vibrations is from one snapshot, so its difference from the gap at rest is noisy. A gap is at Γ. It passes over one filled level for every 20 anions, and up to as many empty ones that are spread over fewer than ten atoms. Our DFT code is version 0.2.0, and VASP is version 6.6.1, in our patched build r10. PET-MAD gives forces in two ways, as the gradient of its energy and by a quicker direct prediction, which needn't agree with it. This cell was quenched with the gradient, and the glasses in the method's own check against measurements with the direct forces. The optical permittivity is from r²SCAN in VASP.", "check_against_measurements": {"summary": "This method failed its check, against internal photoemission from one group on 12 channels and photoemission from seven groups on silicon. Between channels, a change in the insulator's conduction edge over the channel's valence edge was 0.68 eV off (root mean square), where 0.5 was allowed and predicting no change gives 0.70. A change of insulator was 0.69 eV off for electrons, against 0.64, and 0.87 for holes, against 0.92. Without silica, both were about twice as far off as predicting no change. Against internal photoemission, the conduction edges of insulators other than silica lay 0.5 eV too low on silicon, on average, and 0.5 eV too high on germanium. Barriers for holes were 0.7 eV too high on average, and Al₂O₃'s and HfO₂'s on silicon 0.9 to 2.3 eV too high. Nine of the alloy channels weren't compared, SiGe among them. The channel's gap, which the barrier for electrons subtracts, is unchecked, as are the density, the permittivity and the bonds.", "properties": {}}, "caveats": ["By our own rule, a cell is partly crystallised if its cations' strongest Bragg peak is over half a perfect crystal's. Glassy ones have 0.15 to 0.4 of it, and some lie between.", "The hybrid's gaps of these glasses can miss those of real films by about 2 eV either way. Silica's is 9.9 eV against a measured 8.9 (Afanas'ev and Stesmans, 2000)."], "quench_ps": 13.8, "partly_crystallised": false, "density_g_cm3": 3.841, "optical_permittivity_zz": 3.681, "gap_ev": {"r2scan": 3.835, "hse06": 4.826, "dielectric_dependent_pbe0": 5.752, "dielectric_dependent_pbe0_with_vibrations": 5.482}, "cations": {"Ba": {"anions_around": 6.556, "median_bond_angstrom": 2.734}, "Sc": {"anions_around": 5.0, "median_bond_angstrom": 2.066}}, "largest_force_left_ev_angstrom": 0.036, "structure_from_learned_potential": {"lattice_angstrom": [[11.868, 0.0, 0.0], [0.0, 11.868, 0.0], [0.0, 0.0, 11.868]], "sites_fractional": [["O", 0.0107, 0.2265, 0.7288], ["O", 0.0172, 0.4067, 0.0965], ["O", 0.5607, 0.4843, 0.8052], ["Sc", 0.1075, 0.5331, 0.0146], ["O", 0.6624, 0.7465, 0.9331], ["O", 0.8424, 0.0468, 0.8646], ["Sc", 0.6956, 0.1346, 0.8404], ["Sc", 0.0024, 0.6406, 0.7891], ["Sc", 0.5245, 0.0862, 0.1106], ["O", 0.0412, 0.9843, 0.7635], ["Sc", 0.9635, 0.9325, 0.8945], ["O", 0.6298, 0.1974, 0.1791], ["O", 0.9782, 0.9171, 0.3273], ["Sc", 0.4678, 0.8798, 0.5628], ["Sc", 0.8001, 0.2009, 0.2152], ["O", 0.3275, 0.5103, 0.4846], ["Sc", 0.622, 0.3212, 0.0522], ["Sc", 0.048, 0.3138, 0.2336], ["O", 0.8398, 0.802, 0.1145], ["O", 0.4485, 0.6905, 0.9765], ["Ba", 0.5101, 0.5712, 0.5988], ["Sc", 0.8232, 0.4689, 0.3957], ["Sc", 0.7351, 0.9003, 0.1908], ["Sc", 0.9906, 0.008, 0.1901], ["O", 0.5726, 0.1417, 0.7236], ["O", 0.8789, 0.6171, 0.674], ["Sc", 0.2169, 0.1583, 0.3229], ["O", 0.1692, 0.0265, 0.2201], ["O", 0.3567, 0.9822, 0.674], ["O", 0.6699, 0.5237, 0.4266], ["Ba", 0.2854, 0.536, 0.2828], ["O", 0.9746, 0.0805, 0.5342], ["O", 0.9103, 0.3789, 0.5363], ["O", 0.3167, 0.5852, 0.7095], ["Sc", 0.5885, 0.5797, 0.9423], ["O", 0.409, 0.1033, 0.2359], ["Ba", 0.0031, 0.2296, 0.9514], ["O", 0.092, 0.2467, 0.3911], ["O", 0.053, 0.9538, 0.0364], ["Ba", 0.7766, 0.4321, 0.747], ["O", 0.5572, 0.0421, 0.9436], ["O", 0.1189, 0.6644, 0.4345], ["O", 0.3817, 0.2193, 0.824], ["Sc", 0.8486, 0.4674, 0.0799], ["Sc", 0.5127, 0.3105, 0.7703], ["Ba", 0.1861, 0.1063, 0.6462], ["Ba", 0.9855, 0.6991, 0.2369], ["O", 0.9538, 0.6055, 0.0332], ["O", 0.2022, 0.3692, 0.6468], ["O", 0.4745, 0.4339, 0.2694], ["Sc", 0.7193, 0.7261, 0.4273], ["O", 0.1807, 0.6317, 0.1225], ["Sc", 0.5299, 0.8489, 0.9525], ["Sc", 0.6807, 0.1236, 0.5704], ["O", 0.8614, 0.8077, 0.5258], ["O", 0.7331, 0.879, 0.3537], ["O", 0.7764, 0.999, 0.6141], ["Sc", 0.0349, 0.3686, 0.6569], ["O", 0.784, 0.1414, 0.4177], ["O", 0.9867, 0.1766, 0.1734], ["O", 0.0313, 0.4663, 0.7936], ["O", 0.3385, 0.7646, 0.5585], ["Sc", 0.3096, 0.7284, 0.0605], ["Ba", 0.2108, 0.8634, 0.3764], ["O", 0.777, 0.2063, 0.6987], ["O", 0.6026, 0.767, 0.5455], ["O", 0.2294, 0.4127, 0.9435], ["O", 0.5424, 0.0419, 0.5218], ["O", 0.2386, 0.3032, 0.2117], ["Sc", 0.2348, 0.6342, 0.5601], ["O", 0.3207, 0.888, 0.999], ["Ba", 0.736, 0.813, 0.7144], ["Sc", 0.8619, 0.9616, 0.4523], ["O", 0.6441, 0.2836, 0.8897], ["O", 0.7855, 0.5128, 0.226], ["Sc", 0.6137, 0.5308, 0.257], ["O", 0.0987, 0.6853, 0.6608], ["O", 0.356, 0.7468, 0.2184], ["O", 0.567, 0.9135, 0.1383], ["Sc", 0.4959, 0.8185, 0.2657], ["Sc", 0.41, 0.2865, 0.2354], ["O", 0.8896, 0.325, 0.3106], ["O", 0.5112, 0.8762, 0.79], ["Sc", 0.2124, 0.0048, 0.0594], ["O", 0.9132, 0.7756, 0.8594], ["Sc", 0.3119, 0.2689, 0.9688], ["O", 0.818, 0.0397, 0.1695], ["O", 0.7652, 0.5415, 0.9415], ["O", 0.1578, 0.6314, 0.8832], ["O", 0.4339, 0.9021, 0.393], ["O", 0.6072, 0.6973, 0.2848], ["Sc", 0.9678, 0.6817, 0.5396], ["Sc", 0.4273, 0.0759, 0.4083], ["Sc", 0.9305, 0.2268, 0.4542], ["Sc", 0.8225, 0.7038, 0.9821], ["O", 0.8765, 0.623, 0.4085], ["Ba", 0.2782, 0.7947, 0.7771], ["O", 0.5965, 0.4838, 0.0813], ["Sc", 0.4551, 0.0464, 0.7901], ["O", 0.364, 0.2473, 0.4027], ["O", 0.4525, 0.2554, 0.0639], ["O", 0.7953, 0.3047, 0.0729], ["Sc", 0.3361, 0.3552, 0.5342], ["Sc", 0.9101, 0.0878, 0.6944], ["O", 0.2048, 0.146, 0.9789], ["Sc", 0.2164, 0.4898, 0.7927], ["O", 0.2637, 0.0557, 0.4463], ["O", 0.4777, 0.3508, 0.6145]]}, "structure_after_r2scan": {"lattice_angstrom": [[11.696, 0.203, 0.29], [0.203, 11.884, -0.188], [0.29, -0.188, 12.028]], "sites_fractional": [["O", 0.0076, 0.2296, 0.7204], ["O", 0.0123, 0.4059, 0.0963], ["O", 0.564, 0.4831, 0.812], ["Sc", 0.103, 0.5338, 0.0157], ["O", 0.6647, 0.7481, 0.9355], ["O", 0.848, 0.0529, 0.8653], ["Sc", 0.6947, 0.131, 0.8421], ["Sc", 0.9972, 0.6381, 0.7801], ["Sc", 0.5278, 0.0888, 0.1102], ["O", 0.0511, 0.9852, 0.7608], ["Sc", 0.9691, 0.9358, 0.8908], ["O", 0.6229, 0.2074, 0.1818], ["O", 0.9787, 0.9178, 0.3215], ["Sc", 0.4639, 0.8853, 0.5607], ["Sc", 0.799, 0.2074, 0.2018], ["O", 0.3421, 0.5133, 0.4821], ["Sc", 0.6184, 0.326, 0.0542], ["Sc", 0.044, 0.3065, 0.2248], ["O", 0.8422, 0.8105, 0.1152], ["O", 0.4555, 0.6849, 0.9941], ["Ba", 0.5162, 0.5744, 0.6114], ["Sc", 0.8179, 0.4642, 0.3967], ["Sc", 0.7312, 0.9034, 0.2005], ["Sc", 0.9869, 0.0059, 0.1852], ["O", 0.5709, 0.1326, 0.7314], ["O", 0.8723, 0.6186, 0.6704], ["Sc", 0.2231, 0.1585, 0.3177], ["O", 0.1659, 0.0292, 0.2196], ["O", 0.3589, 0.9805, 0.6849], ["O", 0.6609, 0.5266, 0.4266], ["Ba", 0.2732, 0.5372, 0.2873], ["O", 0.9797, 0.0759, 0.5305], ["O", 0.9075, 0.3745, 0.532], ["O", 0.3105, 0.5822, 0.7058], ["Sc", 0.6003, 0.5823, 0.9434], ["O", 0.4048, 0.1038, 0.2323], ["Ba", 0.0034, 0.2324, 0.9428], ["O", 0.0844, 0.2431, 0.3785], ["O", 0.0582, 0.9522, 0.0309], ["Ba", 0.7847, 0.4237, 0.7448], ["O", 0.5582, 0.0401, 0.9461], ["O", 0.1251, 0.6589, 0.4327], ["O", 0.382, 0.2247, 0.8304], ["Sc", 0.8379, 0.4722, 0.0772], ["Sc", 0.5158, 0.3093, 0.7742], ["Ba", 0.1974, 0.1123, 0.6468], ["Ba", 0.9761, 0.7007, 0.2411], ["O", 0.946, 0.6071, 0.0467], ["O", 0.2122, 0.359, 0.6366], ["O", 0.4757, 0.4384, 0.2516], ["Sc", 0.7179, 0.7272, 0.4297], ["O", 0.1808, 0.629, 0.1201], ["Sc", 0.5237, 0.8488, 0.9606], ["Sc", 0.6761, 0.1196, 0.5791], ["O", 0.8644, 0.8059, 0.5225], ["O", 0.7374, 0.8767, 0.3593], ["O", 0.7782, 0.9959, 0.6219], ["Sc", 0.041, 0.3618, 0.6389], ["O", 0.7801, 0.131, 0.4335], ["O", 0.9824, 0.1744, 0.1558], ["O", 0.0312, 0.4645, 0.77], ["O", 0.3344, 0.7715, 0.5626], ["Sc", 0.3095, 0.7278, 0.0707], ["Ba", 0.1997, 0.8719, 0.3861], ["O", 0.7735, 0.2035, 0.7004], ["O", 0.6012, 0.7703, 0.5522], ["O", 0.2181, 0.408, 0.9361], ["O", 0.536, 0.0454, 0.5233], ["O", 0.239, 0.3012, 0.2074], ["Sc", 0.2396, 0.6382, 0.5594], ["O", 0.3282, 0.8838, 0.0047], ["Ba", 0.7347, 0.8125, 0.7178], ["Sc", 0.8612, 0.9599, 0.4546], ["O", 0.6407, 0.2817, 0.8936], ["O", 0.7883, 0.5096, 0.2331], ["Sc", 0.6147, 0.5351, 0.2602], ["O", 0.0944, 0.6903, 0.6568], ["O", 0.3436, 0.7492, 0.2271], ["O", 0.5657, 0.9164, 0.1427], ["Sc", 0.4885, 0.8165, 0.2612], ["Sc", 0.415, 0.2887, 0.234], ["O", 0.8792, 0.3132, 0.3104], ["O", 0.5048, 0.8717, 0.8032], ["Sc", 0.2143, 0.0062, 0.0602], ["O", 0.9165, 0.7798, 0.8591], ["Sc", 0.3076, 0.2712, 0.978], ["O", 0.8121, 0.0415, 0.1773], ["O", 0.78, 0.5473, 0.9287], ["O", 0.1428, 0.6219, 0.8778], ["O", 0.4351, 0.9036, 0.3926], ["O", 0.6093, 0.7028, 0.286], ["Sc", 0.9674, 0.676, 0.5371], ["Sc", 0.4342, 0.0775, 0.4031], ["Sc", 0.9243, 0.2193, 0.4512], ["Sc", 0.8263, 0.7109, 0.983], ["O", 0.8749, 0.6152, 0.4119], ["Ba", 0.269, 0.7974, 0.7809], ["O", 0.6263, 0.4917, 0.0814], ["Sc", 0.4512, 0.0451, 0.8027], ["O", 0.374, 0.252, 0.3987], ["O", 0.4526, 0.2557, 0.063], ["O", 0.7946, 0.3048, 0.0649], ["Sc", 0.3553, 0.3596, 0.5322], ["Sc", 0.9143, 0.0861, 0.6907], ["O", 0.2093, 0.143, 0.9779], ["Sc", 0.2114, 0.4817, 0.7861], ["O", 0.2683, 0.0645, 0.4447], ["O", 0.4927, 0.3476, 0.6187]]}, "run_times": ["r²SCAN and HSE06 on the channel's crystal in our DFT code (8 atoms): 59 s on 16 vCPUs (AMD EPYC).", "melt and quench of the insulator on the channel with PET-MAD, 10 runs (280 atoms): 749 to 1,735 s each on 16 vCPUs (AMD EPYC, Intel Xeon).", "r²SCAN relaxation of the stack in our DFT code, 10 runs (280 atoms): 552 to 1,532 s each on 16 vCPUs (AMD EPYC, Intel Xeon).", "melt, quench and vibrations of the glass with PET-MAD, on its energy's gradient, 6 runs (108 atoms): 1,756 to 2,033 s each on 4 vCPUs (Intel Xeon).", "r²SCAN relaxation of the glass in our DFT code, 6 runs (108 atoms): 149 to 285 s each on 16 vCPUs (AMD EPYC, Intel Xeon).", "levels of the glass in our DFT code, once with HSE06 and twice with dielectric-dependent PBE0, 6 runs (108 atoms): 293 to 520 s each on 16 vCPUs (AMD EPYC, Intel Xeon)."]}